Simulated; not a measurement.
{"formula": "Ba2Au4In3Bi", "space_group": "P-4m2", "property": "electric field gradients and quadrupole couplings", "method": {"name": "r²SCAN", "program": "dft", "known_error": "These runs use's own PAW data, which differ from the ground state's."}, "notes": ["Spin–orbit coupling is left out, which can move the gradients at and beside Au, In and Bi. In our tests it moved some heavy elements' by next to nothing, and Bi's in Bi₂Se₃ by over half."], "caution": "Some of these results are doubtful; see the notes after them.", "structure": {"cell": {"a": 5.032, "c": 10.779}, "sites": [["Ba", "2g", 0, 0.5, 0.2433], ["Au", "1a", 0, 0, 0], ["Au", "1b", 0.5, 0.5, 0], ["Au", "2g", 0, 0.5, 0.6387], ["In", "1c", 0.5, 0.5, 0.5], ["In", "2g", 0, 0.5, 0.8901], ["Bi", "1d", 0, 0, 0.5]], "relaxed_in": "r²SCAN", "starting_structure": "a calculated one from the Alexandria database"}, "values": {"sites": {"Ba": {"Vzz_1e21_V_per_m2": -1.56, "asymmetry": 0.33, "isotope": "137Ba", "quadrupole_coupling_size_MHz": 8.91, "highest_NQR_line_MHz": 4.54}, "Au1": {"Vzz_1e21_V_per_m2": 20.9, "asymmetry": 0.0, "isotope": "197Au", "quadrupole_coupling_size_MHz": 277, "highest_NQR_line_MHz": 138}, "Au2": {"Vzz_1e21_V_per_m2": 21.9, "asymmetry": 0.0, "isotope": "197Au", "quadrupole_coupling_size_MHz": 289, "highest_NQR_line_MHz": 145}, "Au3": {"Vzz_1e21_V_per_m2": 4.86, "asymmetry": 0.81, "isotope": "197Au", "quadrupole_coupling_size_MHz": 64.3, "highest_NQR_line_MHz": 35.4}, "In1": {"Vzz_1e21_V_per_m2": -7.1, "asymmetry": 0.0, "isotope": "115In", "quadrupole_coupling_size_MHz": 133, "highest_NQR_line_MHz": 22.1}, "In2": {"Vzz_1e21_V_per_m2": -5.83, "asymmetry": 0.14, "isotope": "115In", "quadrupole_coupling_size_MHz": 109, "highest_NQR_line_MHz": 18.1}, "Bi": {"Vzz_1e21_V_per_m2": -38.8, "asymmetry": 0.0, "Vzz_axis": "along c", "isotope": "209Bi", "quadrupole_coupling_size_MHz": 395, "highest_NQR_line_MHz": 65.9}}}, "ground_state": {"method": "r²SCAN", "program": "dft", "energy_above_hull_meV_per_atom": 65, "magnetic_order": "none"}, "notes_on_the_results": {"notes": ["The gradients are for atoms at rest. Vzz is the tensor's principal value of largest size. A coupling is the size of eQVzz/h, for the isotope's tabulated quadrupole moment Q (Stone, IAEA, INDC(NDS)-0833, 2021, and for Bi arXiv:2503.19488). A site's number counts its element's sites in the structure's order.", "By Löwdin's projections in the DFT code, Bi's p orbital along the axis of Vzz holds 1.25 electrons, and the two across it 1.06 each on average. These counts move charge from anions to cations, so they compare only between sites with like neighbours, and to about 0.03 electron. In our tests an imbalance of under 0.2 electron followed the gradient poorly.", "The gradient at Au1, Au2 and Au3 is less sure than the known error says. Those of linear gold(I) were 11 to 38% too small, and those of square-planar gold(III) up to 1.9 mm/s off, most of all where the measured one is near zero.", "At Ba, Au1, Au2, Au3, In1 and In2, a coarser mesh of k-points may change the gradient by up to a quarter, or by 0.04 × 10²¹ V/m² where it is small.", "Where the asymmetry is near 1, Vzz's sign and axis say little."]}, "run_times": {"this_property": ["r²SCAN single point with electric field gradients (10 atoms, 1,440 k-points): 3.0 min on 4 vCPUs (Intel Xeon).", "r²SCAN single point with electric field gradients on a coarser k-mesh as a check (10 atoms, 648 k-points): 86 s on 4 vCPUs (Intel Xeon).", "r²SCAN single point (10 atoms, 300 k-points): 88 s on 4 vCPUs (Intel Xeon).", "Together these used 24 vCPU-minutes."]}}